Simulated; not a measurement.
{"formula": "YSc4Al5", "space_group": "P4/mmm", "property": "plasma frequency and Fermi velocity", "method": {"name": "r²SCAN", "program": "The DFT code and BoltzTraP2 26.3.1", "known_error": "In our tests on 28 metals, its plasma frequencies missed the measured ones by 13% in the median and were mostly too high, most of all in the magnets Fe and FeSn, at 1.7 and 2.6 times the measured."}, "notes": ["BoltzTraP2 interpolated the bands from 1740 irreducible k-points. The sums over the Fermi surface are at 300 K, without spin–orbit coupling. The plasma frequency is Drude's, unscreened. All electrons are taken to have one mean free path λ, which isn't calculated. Correlations that make electrons heavier are left out."], "structure": {"cell": {"a": 3.424, "c": 17.028}, "sites": [["Y", "1a", 0, 0, 0], ["Sc", "2g", 0, 0, 0.2098], ["Sc", "2g", 0, 0, 0.4034], ["Al", "1d", 0.5, 0.5, 0.5], ["Al", "2h", 0.5, 0.5, 0.1146], ["Al", "2h", 0.5, 0.5, 0.3067]], "relaxed_in": "r²SCAN", "starting_structure": "a calculated one from the Alexandria database"}, "values": {"plasma_frequency_eV": 3.26, "rms_fermi_velocity_1e5_m_per_s": 4.61, "resistivity_times_mean_free_path_1e-16_ohm_m2": 22.7, "lowest_plasma_frequency_eV": 2.91, "highest_plasma_frequency_eV": 3.42, "resistivity_times_mean_free_path_along_best_axis_1e-16_ohm_m2": 21.0, "resistivity_times_mean_free_path_along_worst_axis_1e-16_ohm_m2": 27.1}, "ground_state": {"method": "r²SCAN", "program": "dft", "energy_above_hull_meV_per_atom": 21, "magnetic_order": "none"}, "notes_on_the_results": {"notes": ["The plasma frequency is 3.42 eV in the ab plane and 2.91 along c, with a root mean square of 3.26. On their own k-mesh, these sums have 0.38 states per eV and atom at the Fermi level.", "The resistivity times λ is 21.0 × 10⁻¹⁶ Ω m² in the ab plane and 27.1 along c, with a harmonic mean of 22.7."]}, "run_times": {"this_property": ["r²SCAN single point with band energies (10 atoms, 256 k-points, bands at 56 k-points): 13 s on 4 vCPUs (AMD EPYC).", "r²SCAN single point with band energies, 8 runs (10 atoms, 256 k-points): from 6 s (bands at 320 k-points) to 27 s (bands at 1,740 k-points) on 16 vCPUs (AMD EPYC), summing to 97 s.", "BoltzTraP2, band interpolation and Boltzmann transport, 5 runs (10 atoms, 9 bands): from 4 s (56 irreducible k-points) to 22 s (1,740 irreducible k-points) on 4 vCPUs (AMD EPYC), summing to 42 s.", "Together these used 30 vCPU-minutes."]}}